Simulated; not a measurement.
{"material": "NbCoSi", "space_group": "Pnma (62)", "method": "Plane-wave PAW DFT in our DFT code, on a perfect, fully ordered crystal, which may really be disordered, or stable only at another pressure or temperature. The main method, r²SCAN, relaxed it at 0 K within its space group, and searched its primitive cell for a lower electronic or magnetic state. Its Fermi surface is in r²SCAN, PBEsol, LAK (the meta-GGA of Lebeda, Aschebrock and Kümmel), HSE06 and r²SCAN with spin–orbit coupling, all from that structure and any moments, with no further search. Spin–orbit coupling is left out unless it's named. The interpolated bands were cut into sheets at a row of energies, for a thermal mean at 295 K, and Chambers's formula was summed over the electrons' semiclassical orbits on them, without magnetic breakdown. Except in any section on phonons, the scattering isn't calculated. Every state is assumed to have either the same mean free path λ or the same relaxation time, whose size then cancels from the weak-field Hall coefficient.", "definitions": "The Hall tensor R is that of E = (R B) × J, and is negative for electrons. Its mean is a third of its trace. The Hall density is 1/|eR|, from that mean, and counts the carriers only for a single round pocket. ρλ is the resistivity times an equal path, and its mean is that of the mean conductivity. The Hall mobility is the size of the mean R over the mean resistivity, so in an anisotropic metal it mixes directions. It's left out where the anisotropy is extreme, or puts it above the mobility for every choice of axes. The ballistic conductance is per area of the named plane. x lies along a, y in the plane of a and b, and z at right angles to both.", "tests": "Our tests, as shares of a Hall tensor's largest component (or of 0.5e-10 m³/C, if that is more), for assumed scattering: in the main method, finer meshes and sheets moved about 4,000 metals' tensors at 0 K by a median 0.3%, about one in 100 by over 10%, and the worst by 56%. Our own sum over the triangles stands in for the orbits where the usual sheets failed, where ρλ differs over tenfold between directions, or where the tensors at 0 and 295 K lie very far apart. In PBEsol, VASP with BoltzTraP2 repeated 131 cells of up to 8 atoms within a median 2.5% for equal paths and 5% for equal times, though a tenth were over about 20% off, and the worst 73%. The finer settings moved the mean transverse magnetoresistance at 100 T nm by a median 0.3% of itself and up to 20%, where it's over 0.001%. HSE06's k-mesh is twice as coarse as the others', and neither it nor the phonons' meshes were tested.", "lab_check": "Our Hall coefficients missed their lab check, which was fixed beforehand for equal paths. In 15 nonmagnetic compounds at room temperature, two of them silicides and none an aluminide, the main method's differed from the measured ones by a median 59%, with one sign wrong, and 5 of 14 elements' signs were wrong too. For equal times the compounds' differed by 57%, with no sign wrong. With the phonons' own scattering they differed by 39%, with no sign wrong, in the 14 that gave a value. Most of the measurements are of films or were read off figures, and three doubtful ones were left out. Other studies of three of our worst misses, which we looked for only afterwards, differ from those used by up to tenfold and lie nearer to ours, so these figures may overstate our errors up to twofold.", "series": ["Crystals in Pnma with 4 Co, 4 Si and 4 X in the primitive cell: Hall coefficients", "Crystals in Pnma with 4 Nb, 4 Si and 4 X in the primitive cell: Hall coefficients"], "doubts": ["Some of these results are doubtful; see the notes after them."], "with_the_phonons'_scattering": "Its phonons weren't calculated, so its stability is unchecked too.", "Hall_coefficient_at_295_K_for_assumed_scattering_1e-10_m3_C": {"r²SCAN": {"equal_mean_free_paths": {"field along a": -7.49, "field along b": 9.22, "field along c": 11.2, "mean": 4.3}, "equal_relaxation_times": {"field along a": -21.5, "field along b": 1.25, "field along c": -1.33, "mean": -7.2}}, "PBEsol": {"equal_mean_free_paths": {"field along a": -6.63, "field along b": 11.2, "field along c": 13.0, "mean": 5.86}, "equal_relaxation_times": {"field along a": -23.0, "field along b": 1.09, "field along c": -2.37, "mean": -8.09}}, "LAK": {"equal_mean_free_paths": {"field along a": -7.53, "field along b": 8.79, "field along c": 10.9, "mean": 4.05}, "equal_relaxation_times": {"field along a": -17.2, "field along b": 1.35, "field along c": 1.42, "mean": -4.82}}, "HSE06": {"equal_mean_free_paths": {"field along a": -8.21, "field along b": 10.2, "field along c": 3.12, "mean": 1.71}, "equal_relaxation_times": {"field along a": -17.1, "field along b": 1.63, "field along c": -4.65, "mean": -6.72}}, "r²SCAN with spin–orbit coupling": {"equal_mean_free_paths": {"field along a": -7.95, "field along b": 10.3, "field along c": 10.7, "mean": 4.35}, "equal_relaxation_times": {"field along a": -21.1, "field along b": 1.71, "field along c": -2.09, "mean": -7.16}}}, "its_mean_for_equal_paths": {"sign": "All 5 methods with a value have it positive, though they share that assumption.", "range_across_methods_1e-10_m3_C": 4.15, "as_percent_of_their_mean_size": 100.0, "equal_times_give_the_opposite_sign_in": ["r²SCAN", "PBEsol", "LAK", "HSE06", "r²SCAN with spin–orbit coupling"]}, "by_band_in_r²SCAN_for_equal_paths": {"about": "The bands near the Fermi level, upwards in energy, but for those with next to no part. Two that a screw axis sticks together on a face of the zone count as one.", "bands": [{"percent_of_the_conductivity": 51.8, "part_of_the_mean_Hall_coefficient_1e-10_m3_C": 18.6}, {"percent_of_the_conductivity": 48.2, "part_of_the_mean_Hall_coefficient_1e-10_m3_C": -14.2}]}, "magnetoresistance": {"about": "The rise of the resistivity in a field, in % and to no finer than 0.001, for equal paths. It depends only on the field times the path. A mean is over fields and currents along x, y and z. These values have no lab check.", "transverse_mean": {"r²SCAN": {"100 T nm": 2.1, "1000 T nm": 72.0}, "PBEsol": {"100 T nm": 2.4, "1000 T nm": 80.0}, "LAK": {"100 T nm": 2.0, "1000 T nm": 66.0}, "HSE06": {"100 T nm": 1.6, "1000 T nm": 58.0}, "r²SCAN with spin–orbit coupling": {"100 T nm": 2.5, "1000 T nm": 79.0}}, "longitudinal_mean": {"r²SCAN": {"100 T nm": 0.92, "1000 T nm": 21.0}, "PBEsol": {"100 T nm": 1.0, "1000 T nm": 21.0}, "LAK": {"100 T nm": 0.88, "1000 T nm": 20.0}, "HSE06": {"100 T nm": 0.55, "1000 T nm": 15.0}, "r²SCAN with spin–orbit coupling": {"100 T nm": 0.86, "1000 T nm": 18.0}}, "in_r²SCAN_at_100_T_nm": {"field along x": {"current along x": 1.4, "current along y": 2.6, "current along z": 3.1}, "field along y": {"current along x": 1.7, "current along y": 0.69, "current along z": 1.3}, "field along z": {"current along x": 2.4, "current along y": 1.7, "current along z": 0.64}}}, "Fermi_surface": {"r²SCAN": {"rho_lambda_1e-16_ohm_m2": {"along a": 65.2, "along b": 35.5, "along c": 45.3, "mean": 45.7}, "mean_speed_1e5_m_s": 2.43, "ballistic_conductance_1e15_S_m2": {"(001)": 0.16, "(100)": 0.136, "(010)": 0.193, "(110)": 0.176, "(101)": 0.149, "(011)": 0.188, "(111)": 0.177}}, "PBEsol": {"rho_lambda_1e-16_ohm_m2": {"along a": 64.0, "along b": 36.7, "along c": 46.8, "mean": 46.7}, "mean_speed_1e5_m_s": 2.21, "ballistic_conductance_1e15_S_m2": {"(001)": 0.157, "(100)": 0.136, "(010)": 0.186, "(110)": 0.173, "(101)": 0.146, "(011)": 0.183, "(111)": 0.173}}, "LAK": {"rho_lambda_1e-16_ohm_m2": {"along a": 66.2, "along b": 33.9, "along c": 42.7, "mean": 44.1}, "mean_speed_1e5_m_s": 2.58, "ballistic_conductance_1e15_S_m2": {"(001)": 0.166, "(100)": 0.137, "(010)": 0.202, "(110)": 0.182, "(101)": 0.155, "(011)": 0.198, "(111)": 0.184}}, "HSE06": {"rho_lambda_1e-16_ohm_m2": {"along a": 63.4, "along b": 35.7, "along c": 44.2, "mean": 45.2}, "mean_speed_1e5_m_s": 3.47, "ballistic_conductance_1e15_S_m2": {"(001)": 0.158, "(100)": 0.138, "(010)": 0.193, "(110)": 0.176, "(101)": 0.154, "(011)": 0.19, "(111)": 0.177}}, "r²SCAN with spin–orbit coupling": {"rho_lambda_1e-16_ohm_m2": {"along a": 65.7, "along b": 35.9, "along c": 46.8, "mean": 46.6}, "mean_speed_1e5_m_s": 2.38, "ballistic_conductance_1e15_S_m2": {"(001)": 0.155, "(100)": 0.134, "(010)": 0.19, "(110)": 0.174, "(101)": 0.146, "(011)": 0.185, "(111)": 0.174}}}, "at_0_K": {"Hall_coefficient_1e-10_m3_C": {"r²SCAN": {"equal_mean_free_paths": {"field along a": -6.32, "field along b": 9.58, "field along c": 12.5, "mean": 5.26}, "equal_relaxation_times": {"field along a": -21.4, "field along b": 0.933, "field along c": -0.221, "mean": -6.91}}, "PBEsol": {"equal_mean_free_paths": {"field along a": -3.61, "field along b": 11.3, "field along c": 12.6, "mean": 6.73}, "equal_relaxation_times": {"field along a": -23.0, "field along b": 2.09, "field along c": -0.859, "mean": -7.26}}, "LAK": {"equal_mean_free_paths": {"field along a": -7.49, "field along b": 9.21, "field along c": 12.1, "mean": 4.6}, "equal_relaxation_times": {"field along a": -17.3, "field along b": 1.28, "field along c": 2.38, "mean": -4.54}}, "HSE06": {"equal_mean_free_paths": {"field along a": -10.1, "field along b": 10.1, "field along c": 3.09, "mean": 1.0}, "equal_relaxation_times": {"field along a": -19.3, "field along b": 1.13, "field along c": -4.82, "mean": -7.67}}, "r²SCAN with spin–orbit coupling": {"equal_mean_free_paths": {"field along a": -6.5, "field along b": 10.8, "field along c": 12.1, "mean": 5.48}, "equal_relaxation_times": {"field along a": -21.0, "field along b": 1.6, "field along c": -0.932, "mean": -6.79}}}, "largest_change_of_a_component_with_finer_meshes_and_sheets_in_r²SCAN": {"equal_mean_free_paths": {"1e-10_m3_C": 0.044, "percent_of_the_largest_component": 0.4}, "equal_relaxation_times": {"1e-10_m3_C": 0.056, "percent_of_the_largest_component": 0.3}}}, "copper_calculated_likewise": {"Hall_coefficient_at_295_K_1e-10_m3_C": {"with_the_phonons'_scattering": {"r²SCAN": -0.399, "PBEsol": -0.389, "RPBE": -0.477}, "equal_mean_free_paths": {"r²SCAN": -0.357, "PBEsol": -0.358, "LAK": -0.35, "HSE06": -0.375}, "equal_relaxation_times": {"r²SCAN": -0.452, "PBEsol": -0.453, "LAK": -0.444, "HSE06": -0.472}}, "transverse_magnetoresistance_at_100_T_nm_percent": {"r²SCAN": 0.027, "PBEsol": 0.027, "LAK": 0.027, "HSE06": 0.028}}, "structure_in_r²SCAN": {"conventional_cell": {"lengths_A": [6.2125, 3.6382, 6.9972], "angles_deg": [90.0, 90.0, 90.0]}, "primitive_vectors_A": [[6.2125, 0.0, 0.0], [0.0, 3.6382, 0.0], [0.0, 0.0, 6.9972]], "fractional_sites": [["Nb", 0.0193, 0.25, 0.1806], ["Nb", 0.4807, 0.75, 0.6806], ["Nb", 0.9807, 0.75, 0.8194], ["Nb", 0.5193, 0.25, 0.3194], ["Co", 0.1401, 0.25, 0.5634], ["Co", 0.3599, 0.75, 0.0634], ["Co", 0.8599, 0.75, 0.4366], ["Co", 0.6401, 0.25, 0.9366], ["Si", 0.276, 0.25, 0.8834], ["Si", 0.224, 0.75, 0.3834], ["Si", 0.724, 0.75, 0.1166], ["Si", 0.776, 0.25, 0.6166]]}, "notes_on_the_results": {"doubts": ["In HSE06 the program warned of a possible lower state, with a gap or unpaired spins, though true metals can get that warning too. None was searched for.", "The mean Hall coefficient's sign depends on the scattering: r²SCAN's for equal paths is the opposite of that for equal times, and so may be wrong.", "In r²SCAN its bands' parts of the mean Hall coefficient for equal paths nearly cancel, so unequal scattering could change even its sign."]}, "run_times": ["r²SCAN relaxation of the crystal, with a search for lower electronic states, in our DFT code (12 atoms): 278 s on 32 vCPUs (Intel Xeon).", "r²SCAN Fermi sheets at 295 K, with their orbits in a magnetic field, in our DFT code (12 atoms): 140 s on 16 vCPUs (Intel Xeon).", "r²SCAN Fermi sheets at 0 K, with their orbits in a magnetic field, in our DFT code, 2 runs (12 atoms): 19 to 52 s each on 16 vCPUs (AMD EPYC).", "PBEsol Fermi sheets at 295 K, with their orbits in a magnetic field, in our DFT code (12 atoms): 279 s on 16 vCPUs (Intel Xeon).", "PBEsol Fermi sheets at 0 K, with their orbits in a magnetic field, in our DFT code (12 atoms): 27 s on 16 vCPUs (Intel Xeon).", "LAK Fermi sheets at 295 K, with their orbits in a magnetic field, in our DFT code (12 atoms): 148 s on 16 vCPUs (Intel Xeon).", "LAK Fermi sheets at 0 K, with their orbits in a magnetic field, in our DFT code (12 atoms): 23 s on 16 vCPUs (AMD EPYC).", "HSE06 Fermi sheets at 295 K, with their orbits in a magnetic field, in our DFT code (12 atoms): 439 s on 16 vCPUs (Intel Xeon).", "HSE06 Fermi sheets at 0 K, with their orbits in a magnetic field, in our DFT code (12 atoms): 145 s on 16 vCPUs (Intel Xeon).", "r²SCAN with spin–orbit coupling Fermi sheets at 295 K, with their orbits in a magnetic field, in our DFT code (12 atoms): 248 s on 16 vCPUs (AMD EPYC).", "r²SCAN with spin–orbit coupling Fermi sheets at 0 K, with their orbits in a magnetic field, in our DFT code (12 atoms): 296 s on 16 vCPUs (Intel Xeon)."]}